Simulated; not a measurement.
{"material": "amorphous Ga₀.₆Ta₀.₄O₁.₁₆N₀.₅ on GaN", "family": "amorphous insulators on GaN and silicon carbide", "design": {"channel": "GaN", "host": "Ga", "guest": "Ta", "share": 0.4, "nitrogen": 0.3}, "what": "one periodic stack of amorphous Ga₀.₆Ta₀.₄O₁.₁₆N₀.₅ and GaN(0001), with two interfaces", "formula": "Ga147Ta18H18N145O57", "method": "Quenched from the melt with the learned potential PET-MAD, and partly relaxed in r²SCAN with the channel's inner planes held. The barriers use this stack's line-up, HSE06 edges for the channel, and dielectric-dependent PBE0 edges for the vibrating glass. The channel is two mirrored halves, whose backs are capped with hydrogen and face each other across a gap.", "check_against_measurements": {"summary": "Barriers for holes were compared with 18 photoemission values from three groups, mostly of simple oxides on GaN. A change of insulator within one group's values was 0.63 eV off, against 1.03 eV for predicting no change, but among the metal oxides alone it was hardly better than predicting no change. Barriers for electrons failed the same check (1.6 eV off, no better than no change), and oxynitrides, the interface's own dipole and the other properties are unchecked.", "properties": {"barrier for holes": {"bar": "missed, with an error in a change of 0.63 eV, where 0.5 was allowed and predicting no change gives 1.03", "least_change_taken_as_resolved": "0.65 eV"}}, "failed": {"barrier for electrons": "an error in a change of 1.63 eV, against a bar of 0.50 and 1.60 for predicting no change"}}, "known_limit": "Against 12 measured cases on GaN and SiC, ten of this method's conduction edges were within about 0.8 eV, as often high as low. MgO's was about 3 eV too low, and that of an oxide of Al and Ti 1.5 eV too high. So a change in the barrier for electrons between insulators was no better than predicting none.", "caveats": ["By our own rule, a cell is partly crystallised if its cations' strongest Bragg peak is over half a perfect crystal's. Glassy ones have 0.15 to 0.4 of it, and some lie between.", "The hybrid's gaps of these glasses can miss those of real films by about 2 eV either way. Silica's is 9.9 eV against a measured 8.9 (Afanas'ev and Stesmans, 2000), and MgO's barriers on GaN are 2.3 eV for holes and 0.1 for electrons, against a measured 1.2 and 2.8 (Supardan and colleagues, 2019)."], "against_photoemission": "This very pair wasn't compared. In the check's Ga₂O₃ on GaN, the insulator's conduction edge over the channel's valence edge is 0.38 eV below one group's measured value, and the barrier for holes is within 0.1 eV of one group's measured value. Nitrogen moves the valence edge, and this design may miss by another amount.", "quench_ps": 13.8, "partly_crystallised": false, "strongest_bragg_peak_of_the_cations": 0.282, "barriers_ev": {"electrons": 1.126, "holes": 0.149}, "r2scan_gap_at_one_k_point_ev": 0.399, "largest_force_left_ev_angstrom": 0.071, "structure_from_learned_potential": {"lattice_angstrom": [[9.567, 5.524, 0.0], [-9.567, 5.524, 0.0], [0.0, 0.0, 46.596]], "sites_fractional": [["Ga", 0.9937, 0.4981, 0.6041], ["Ga", 0.1624, 0.8346, 0.6011], ["Ga", 0.9974, 0.0027, 0.5995], ["Ga", 0.1646, 0.335, 0.6002], ["Ga", 0.3305, 0.6679, 0.6016], ["Ga", 0.3293, 0.1681, 0.6], ["Ga", 0.4963, 0.4991, 0.6002], ["Ga", 0.6609, 0.8322, 0.6001], ["Ga", 0.4937, 0.9994, 0.6019], ["Ga", 0.658, 0.3315, 0.6013], ["Ga", 0.8303, 0.6677, 0.6009], ["Ga", 0.8278, 0.1647, 0.5997], ["N", 0.1609, 0.6648, 0.5903], ["N", 0.3279, 0.9997, 0.5878], ["N", 0.1624, 0.1684, 0.5872], ["N", 0.3308, 0.5023, 0.5882], ["N", 0.4952, 0.8331, 0.588], ["N", 0.4954, 0.334, 0.5871], ["N", 0.6635, 0.6663, 0.5881], ["N", 0.8285, 0.9984, 0.5879], ["N", 0.661, 0.165, 0.5881], ["N", 0.83, 0.5, 0.5893], ["N", 0.9964, 0.8345, 0.5882], ["N", 0.9964, 0.3344, 0.589], ["Ga", 0.1657, 0.666, 0.5466], ["Ga", 0.3331, 1.0, 0.5458], ["Ga", 0.1666, 0.1671, 0.5454], ["Ga", 0.3334, 0.5006, 0.5458], ["Ga", 0.4992, 0.8334, 0.5459], ["Ga", 0.4997, 0.3334, 0.5454], ["Ga", 0.6664, 0.6665, 0.5458], ["Ga", 0.8326, 0.9997, 0.5455], ["Ga", 0.6654, 0.1662, 0.5459], ["Ga", 0.8332, 0.4998, 0.5465], ["Ga", 0.9997, 0.8334, 0.5457], ["Ga", 0.9998, 0.3341, 0.5462], ["N", 0.0, 0.5, 0.5327], ["N", 0.1667, 0.8333, 0.5327], ["N", 0.0, 0.0, 0.5327], ["N", 0.1667, 0.3333, 0.5327], ["N", 0.3333, 0.6667, 0.5327], ["N", 0.3333, 0.1667, 0.5327], ["N", 0.5, 0.5, 0.5327], ["N", 0.6667, 0.8333, 0.5327], ["N", 0.5, 0.0, 0.5327], ["N", 0.6667, 0.3333, 0.5327], ["N", 0.8333, 0.6667, 0.5327], ["N", 0.8333, 0.1667, 0.5327], ["Ga", 0.0, 0.5, 0.4907], ["Ga", 0.1667, 0.8333, 0.4907], ["Ga", 0.0, 0.0, 0.4907], ["Ga", 0.1667, 0.3333, 0.4907], ["Ga", 0.3333, 0.6667, 0.4907], ["Ga", 0.3333, 0.1667, 0.4907], ["Ga", 0.5, 0.5, 0.4907], ["Ga", 0.6667, 0.8333, 0.4907], ["Ga", 0.5, 0.0, 0.4907], ["Ga", 0.6667, 0.3333, 0.4907], ["Ga", 0.8333, 0.6667, 0.4907], ["Ga", 0.8333, 0.1667, 0.4907], ["N", 0.1667, 0.6667, 0.4769], ["N", 0.3333, 1.0, 0.4769], ["N", 0.1667, 0.1667, 0.4769], ["N", 0.3333, 0.5, 0.4769], ["N", 0.5, 0.8333, 0.4769], ["N", 0.5, 0.3333, 0.4769], ["N", 0.6667, 0.6667, 0.4769], ["N", 0.8333, 1.0, 0.4769], ["N", 0.6667, 0.1667, 0.4769], ["N", 0.8333, 0.5, 0.4769], ["N", 0.0, 0.8333, 0.4769], ["N", 1.0, 0.3333, 0.4769], ["Ga", 0.1667, 0.6667, 0.4349], ["Ga", 0.3333, 1.0, 0.4349], ["Ga", 0.1667, 0.1667, 0.4349], ["Ga", 0.3333, 0.5, 0.4349], ["Ga", 0.5, 0.8333, 0.4349], ["Ga", 0.5, 0.3333, 0.4349], ["Ga", 0.6667, 0.6667, 0.4349], ["Ga", 0.8333, 1.0, 0.4349], ["Ga", 0.6667, 0.1667, 0.4349], ["Ga", 0.8333, 0.5, 0.4349], ["Ga", 0.0, 0.8333, 0.4349], ["Ga", 1.0, 0.3333, 0.4349], ["N", 0.0, 0.5, 0.4212], ["N", 0.1667, 0.8333, 0.4212], ["N", 0.0, 0.0, 0.4212], ["N", 0.1667, 0.3333, 0.4212], ["N", 0.3333, 0.6667, 0.4212], ["N", 0.3333, 0.1667, 0.4212], ["N", 0.5, 0.5, 0.4212], ["N", 0.6667, 0.8333, 0.4212], ["N", 0.5, 0.0, 0.4212], ["N", 0.6667, 0.3333, 0.4212], ["N", 0.8333, 0.6667, 0.4212], ["N", 0.8333, 0.1667, 0.4212], ["Ga", 0.0, 0.5, 0.3792], ["Ga", 0.1667, 0.8333, 0.3792], ["Ga", 0.0, 0.0, 0.3792], ["Ga", 0.1667, 0.3333, 0.3792], ["Ga", 0.3333, 0.6667, 0.3792], ["Ga", 0.3333, 0.1667, 0.3792], ["Ga", 0.5, 0.5, 0.3792], ["Ga", 0.6667, 0.8333, 0.3792], ["Ga", 0.5, 0.0, 0.3792], ["Ga", 0.6667, 0.3333, 0.3792], ["Ga", 0.8333, 0.6667, 0.3792], ["Ga", 0.8333, 0.1667, 0.3792], ["N", 0.1667, 0.6667, 0.3655], ["N", 0.3333, 1.0, 0.3655], ["N", 0.1667, 0.1667, 0.3655], ["N", 0.3333, 0.5, 0.3655], ["N", 0.5, 0.8333, 0.3655], ["N", 0.5, 0.3333, 0.3655], ["N", 0.6667, 0.6667, 0.3655], ["N", 0.8333, 1.0, 0.3655], ["N", 0.6667, 0.1667, 0.3655], ["N", 0.8333, 0.5, 0.3655], ["N", 0.0, 0.8333, 0.3655], ["N", 1.0, 0.3333, 0.3655], ["H", 0.3333, 1.0, 0.3436], ["H", 0.1667, 0.1667, 0.3436], ["H", 0.3333, 0.5, 0.3436], ["H", 0.5, 0.8333, 0.3436], ["H", 0.6667, 0.6667, 0.3436], ["H", 0.6667, 0.1667, 0.3436], ["H", 0.8333, 0.5, 0.3436], ["H", 0.0, 0.8333, 0.3436], ["H", 1.0, 0.3333, 0.3436], ["Ga", 0.0054, 0.5031, 0.9987], ["Ga", 0.1718, 0.8387, 0.0044], ["Ga", 0.0019, 0.006, 0.9975], ["Ga", 0.1741, 0.3391, 0.9987], ["Ga", 0.3381, 0.6678, 0.0045], ["Ga", 0.3343, 0.1693, 0.0009], ["Ga", 0.5077, 0.5049, 0.0006], ["Ga", 0.6721, 0.8399, 0.0005], ["Ga", 0.5034, 0.0014, 0.0012], ["Ga", 0.6654, 0.3304, 0.9995], ["Ga", 0.8388, 0.6694, 0.0001], ["Ga", 0.8391, 0.1716, 0.9985], ["N", 0.1677, 0.6673, 0.0146], ["N", 0.3369, 0.0052, 0.0152], ["N", 0.1676, 0.1697, 0.013], ["N", 0.338, 0.4999, 0.0148], ["N", 0.5051, 0.8363, 0.0151], ["N", 0.5028, 0.3344, 0.0141], ["N", 0.6761, 0.674, 0.0137], ["N", 0.8396, 0.0071, 0.0136], ["N", 0.6726, 0.1699, 0.0133], ["N", 0.8355, 0.4997, 0.0121], ["N", 0.0009, 0.8384, 0.013], ["N", 0.0061, 0.3388, 0.0124], ["Ga", 0.1659, 0.6656, 0.0566], ["Ga", 0.3346, 0.0016, 0.0566], ["Ga", 0.1663, 0.1668, 0.0552], ["Ga", 0.3336, 0.4986, 0.0563], ["Ga", 0.5016, 0.8344, 0.0566], ["Ga", 0.5004, 0.3334, 0.0558], ["Ga", 0.6679, 0.6679, 0.0558], ["Ga", 0.8348, 0.0015, 0.0554], ["Ga", 0.6682, 0.1674, 0.0555], ["Ga", 0.8336, 0.4996, 0.0552], ["Ga", 0.999, 0.8346, 0.0557], ["Ga", 0.0009, 0.3338, 0.055], ["N", 0.0, 0.5, 0.0695], ["N", 0.1667, 0.8333, 0.0695], ["N", 0.0, 0.0, 0.0695], ["N", 0.1667, 0.3333, 0.0695], ["N", 0.3333, 0.6667, 0.0695], ["N", 0.3333, 0.1667, 0.0695], ["N", 0.5, 0.5, 0.0695], ["N", 0.6667, 0.8333, 0.0695], ["N", 0.5, 0.0, 0.0695], ["N", 0.6667, 0.3333, 0.0695], ["N", 0.8333, 0.6667, 0.0695], ["N", 0.8333, 0.1667, 0.0695], ["Ga", 0.0, 0.5, 0.1115], ["Ga", 0.1667, 0.8333, 0.1115], ["Ga", 0.0, 0.0, 0.1115], ["Ga", 0.1667, 0.3333, 0.1115], ["Ga", 0.3333, 0.6667, 0.1115], ["Ga", 0.3333, 0.1667, 0.1115], ["Ga", 0.5, 0.5, 0.1115], ["Ga", 0.6667, 0.8333, 0.1115], ["Ga", 0.5, 0.0, 0.1115], ["Ga", 0.6667, 0.3333, 0.1115], ["Ga", 0.8333, 0.6667, 0.1115], ["Ga", 0.8333, 0.1667, 0.1115], ["N", 0.1667, 0.6667, 0.1252], ["N", 0.3333, 1.0, 0.1252], ["N", 0.1667, 0.1667, 0.1252], ["N", 0.3333, 0.5, 0.1252], ["N", 0.5, 0.8333, 0.1252], ["N", 0.5, 0.3333, 0.1252], ["N", 0.6667, 0.6667, 0.1252], ["N", 0.8333, 1.0, 0.1252], ["N", 0.6667, 0.1667, 0.1252], ["N", 0.8333, 0.5, 0.1252], ["N", 0.0, 0.8333, 0.1252], ["N", 1.0, 0.3333, 0.1252], ["Ga", 0.1667, 0.6667, 0.1672], ["Ga", 0.3333, 1.0, 0.1672], ["Ga", 0.1667, 0.1667, 0.1672], ["Ga", 0.3333, 0.5, 0.1672], ["Ga", 0.5, 0.8333, 0.1672], ["Ga", 0.5, 0.3333, 0.1672], ["Ga", 0.6667, 0.6667, 0.1672], ["Ga", 0.8333, 1.0, 0.1672], ["Ga", 0.6667, 0.1667, 0.1672], ["Ga", 0.8333, 0.5, 0.1672], ["Ga", 0.0, 0.8333, 0.1672], ["Ga", 1.0, 0.3333, 0.1672], ["N", 0.0, 0.5, 0.181], ["N", 0.1667, 0.8333, 0.181], ["N", 0.0, 0.0, 0.181], ["N", 0.1667, 0.3333, 0.181], ["N", 0.3333, 0.6667, 0.181], ["N", 0.3333, 0.1667, 0.181], ["N", 0.5, 0.5, 0.181], ["N", 0.6667, 0.8333, 0.181], ["N", 0.5, 0.0, 0.181], ["N", 0.6667, 0.3333, 0.181], ["N", 0.8333, 0.6667, 0.181], ["N", 0.8333, 0.1667, 0.181], ["Ga", 0.0, 0.5, 0.223], ["Ga", 0.1667, 0.8333, 0.223], ["Ga", 0.0, 0.0, 0.223], ["Ga", 0.1667, 0.3333, 0.223], ["Ga", 0.3333, 0.6667, 0.223], ["Ga", 0.3333, 0.1667, 0.223], ["Ga", 0.5, 0.5, 0.223], ["Ga", 0.6667, 0.8333, 0.223], ["Ga", 0.5, 0.0, 0.223], ["Ga", 0.6667, 0.3333, 0.223], ["Ga", 0.8333, 0.6667, 0.223], ["Ga", 0.8333, 0.1667, 0.223], ["N", 0.1667, 0.6667, 0.2367], ["N", 0.3333, 1.0, 0.2367], ["N", 0.1667, 0.1667, 0.2367], ["N", 0.3333, 0.5, 0.2367], ["N", 0.5, 0.8333, 0.2367], ["N", 0.5, 0.3333, 0.2367], ["N", 0.6667, 0.6667, 0.2367], ["N", 0.8333, 1.0, 0.2367], ["N", 0.6667, 0.1667, 0.2367], ["N", 0.8333, 0.5, 0.2367], ["N", 0.0, 0.8333, 0.2367], ["N", 1.0, 0.3333, 0.2367], ["H", 0.3333, 1.0, 0.2586], ["H", 0.1667, 0.1667, 0.2586], ["H", 0.3333, 0.5, 0.2586], ["H", 0.5, 0.8333, 0.2586], ["H", 0.6667, 0.6667, 0.2586], ["H", 0.6667, 0.1667, 0.2586], ["H", 0.8333, 0.5, 0.2586], ["H", 0.0, 0.8333, 0.2586], ["H", 1.0, 0.3333, 0.2586], ["Ta", 0.0359, 0.6914, 0.9399], ["N", 0.4555, 0.9627, 0.6419], ["O", 0.278, 0.0134, 0.8619], ["N", 0.4551, 0.1087, 0.9048], ["O", 0.3492, 0.6652, 0.9648], ["N", 0.1211, 0.7978, 0.8172], ["Ta", 0.6305, 0.6869, 0.7714], ["Ga", 0.0115, 0.5138, 0.6843], ["N", 0.1917, 0.353, 0.9563], ["Ga", 0.6414, 0.1496, 0.8919], ["Ga", 0.7921, 0.303, 0.6554], ["O", 0.6093, 0.6584, 0.8591], ["O", 0.3082, 0.5306, 0.8576], ["Ta", 0.6599, 0.6663, 0.6658], ["O", 0.3237, 0.1621, 0.9602], ["N", 0.1535, 0.4678, 0.6931], ["N", 0.4294, 0.6289, 0.9107], ["Ga", 0.128, 0.9643, 0.8374], ["Ga", 0.9306, 0.6792, 0.7346], ["O", 0.8667, 0.1912, 0.9583], ["Ga", 0.6594, 0.491, 0.9458], ["N", 0.6393, 0.313, 0.642], ["Ga", 0.3975, 0.8289, 0.947], ["Ta", 0.5727, 0.0961, 0.8148], ["Ga", 0.4011, 0.927, 0.7328], ["Ta", 0.2723, 0.611, 0.8882], ["O", 0.8544, 0.6417, 0.9571], ["Ta", 0.9981, 0.8082, 0.6701], ["O", 0.5623, 0.5096, 0.8041], ["O", 0.7152, 0.0999, 0.7933], ["O", 0.5952, 0.0657, 0.736], ["Ga", 0.9601, 0.3727, 0.8734], ["N", 0.4326, 0.1486, 0.6908], ["O", 0.0063, 0.0305, 0.957], ["O", 0.2636, 0.7579, 0.9187], ["Ga", 0.1685, 0.0231, 0.7281], ["O", 0.186, 0.3423, 0.6409], ["Ga", 0.1724, 0.4299, 0.8301], ["O", 0.6532, 0.828, 0.6409], ["O", 0.8198, 0.1572, 0.6407], ["O", 0.3778, 0.8524, 0.6956], ["O", 0.2423, 0.6066, 0.8083], ["O", 0.3351, 0.6575, 0.6432], ["O", 0.2623, 0.3634, 0.8019], ["O", 0.4523, 0.5543, 0.752], ["O", 0.7716, 0.3623, 0.7534], ["O", 0.8007, 0.3184, 0.8923], ["Ta", 0.0707, 0.2893, 0.726], ["Ta", 0.2996, 0.4974, 0.6684], ["Ga", 0.4747, 0.1452, 0.9449], ["O", 0.5076, 0.7245, 0.7925], ["Ta", 0.619, 0.6702, 0.8989], ["O", 0.317, 0.3371, 0.6851], ["Ta", 0.1699, 0.1666, 0.6652], ["O", 0.0114, 0.614, 0.7589], ["Ga", 0.1715, 0.194, 0.7813], ["O", 0.677, 0.0245, 0.9114], ["O", 0.1059, 0.46, 0.9056], ["O", 0.7512, 0.6515, 0.7414], ["O", 0.0641, 0.5589, 0.8583], ["N", 0.1382, 0.4423, 0.7542], ["O", 0.8404, 0.3378, 0.6941], ["N", 0.9941, 0.1563, 0.6892], ["O", 0.6984, 0.8903, 0.9622], ["Ga", 0.3693, 0.1891, 0.8824], ["N", 0.4883, 0.0002, 0.9616], ["N", 0.9893, 0.6686, 0.6951], ["Ga", 0.9426, 0.8491, 0.8887], ["O", 0.8935, 0.2131, 0.7445], ["N", 0.4282, 0.3212, 0.8534], ["O", 0.993, 0.8724, 0.7383], ["O", 0.6679, 0.9794, 0.6845], ["Ga", 0.2748, 0.7698, 0.8285], ["O", 0.8856, 0.7395, 0.8554], ["Ta", 0.488, 0.8462, 0.6667], ["N", 0.5279, 0.5272, 0.961], ["Ta", 0.507, 0.3284, 0.6663], ["N", 0.0344, 0.2812, 0.8513], ["N", 0.2855, 0.9826, 0.749], ["O", 0.5323, 0.234, 0.8041], ["Ta", 0.3306, 0.6067, 0.7704], ["N", 0.2232, 0.095, 0.8053], ["O", 0.4904, 0.6579, 0.6831], ["Ga", 0.2337, 0.9385, 0.7868], ["O", 0.6441, 0.5172, 0.6856], ["N", 0.147, 0.9982, 0.6863], ["O", 0.9627, 0.4684, 0.6446], ["O", 0.3266, 0.7899, 0.8665], ["O", 0.637, 0.3204, 0.9584], ["N", 0.1477, 0.1815, 0.742], ["Ga", 0.724, 0.0401, 0.7571], ["N", 0.5488, 0.253, 0.7007], ["Ga", 0.3263, 0.0099, 0.6597], ["Ta", 0.8099, 0.0087, 0.9327], ["O", 0.5051, 0.5006, 0.6412], ["O", 0.4021, 0.9306, 0.8062], ["O", 0.9671, 0.4355, 0.8059], ["O", 0.7934, 0.511, 0.8258], ["Ta", 0.8425, 0.025, 0.6676], ["O", 0.6616, 0.5316, 0.9074], ["O", 0.143, 0.8418, 0.642], ["O", 0.3514, 0.7554, 0.7504], ["Ga", 0.8199, 0.8425, 0.726], ["N", 0.8265, 0.8363, 0.6851], ["O", 0.7834, 0.7555, 0.8002], ["O", 0.2265, 0.2, 0.9028], ["O", 0.0258, 0.0059, 0.8636], ["N", 0.0688, 0.805, 0.9061], ["N", 0.3166, 0.1666, 0.6408], ["Ga", 0.1769, 0.1786, 0.9424], ["O", 0.9982, 0.0298, 0.6406], ["O", 0.9757, 0.1711, 0.9124], ["N", 0.7886, 0.8438, 0.9078], ["O", 0.1559, 0.822, 0.9645], ["O", 0.833, 0.6975, 0.6417], ["N", 0.709, 0.8697, 0.751], ["Ga", 0.3692, 0.5201, 0.9468], ["Ta", 0.4224, 0.3213, 0.8155], ["Ga", 0.0758, 0.1837, 0.8786], ["O", 0.0189, 0.5108, 0.9561], ["Ga", 0.0255, 0.344, 0.9396], ["O", 0.6137, 0.1021, 0.8524], ["Ta", 0.7305, 0.6366, 0.8318], ["Ga", 0.2693, 0.8997, 0.8925], ["Ta", 0.9553, 0.4287, 0.7671], ["Ga", 0.9846, 0.6003, 0.8279], ["Ga", 0.6904, 0.2525, 0.7227]]}, "structure_after_r2scan": {"lattice_angstrom": [[9.567, 5.524, 0.0], [-9.567, 5.524, 0.0], [0.0, 0.0, 46.596]], "sites_fractional": [["Ga", 0.9947, 0.4978, 0.6048], ["Ga", 0.1625, 0.8335, 0.6011], ["Ga", 0.9991, 0.0032, 0.6001], ["Ga", 0.1658, 0.3339, 0.6016], ["Ga", 0.332, 0.6677, 0.602], ["Ga", 0.331, 0.17, 0.603], ["Ga", 0.4993, 0.4998, 0.6009], ["Ga", 0.6624, 0.832, 0.6007], ["Ga", 0.4925, 0.9989, 0.6032], ["Ga", 0.6572, 0.3307, 0.6032], ["Ga", 0.8314, 0.6681, 0.6015], ["Ga", 0.8288, 0.1645, 0.6008], ["N", 0.162, 0.6636, 0.5897], ["N", 0.3281, 0.0008, 0.5882], ["N", 0.1649, 0.1688, 0.5876], ["N", 0.3321, 0.5014, 0.5884], ["N", 0.4965, 0.8336, 0.5881], ["N", 0.4965, 0.3338, 0.5874], ["N", 0.6652, 0.6672, 0.5877], ["N", 0.8298, 0.999, 0.5879], ["N", 0.6617, 0.1648, 0.5886], ["N", 0.8302, 0.4993, 0.5895], ["N", 0.9964, 0.8349, 0.5877], ["N", 0.9978, 0.3338, 0.5892], ["Ga", 0.1657, 0.6656, 0.547], ["Ga", 0.3331, 0.0007, 0.5467], ["Ga", 0.1675, 0.1673, 0.5462], ["Ga", 0.3334, 0.5003, 0.5464], ["Ga", 0.4994, 0.8338, 0.5465], ["Ga", 0.4997, 0.333, 0.5463], ["Ga", 0.6666, 0.6666, 0.5461], ["Ga", 0.8328, 0.9999, 0.546], ["Ga", 0.6653, 0.1662, 0.5468], ["Ga", 0.8329, 0.4995, 0.5472], ["Ga", 0.9995, 0.8335, 0.546], ["Ga", 0.0, 0.334, 0.5468], ["N", 0.0, 0.5, 0.5327], ["N", 0.1667, 0.8333, 0.5327], ["N", 0.0, 0.0, 0.5327], ["N", 0.1667, 0.3333, 0.5327], ["N", 0.3333, 0.6667, 0.5327], ["N", 0.3333, 0.1667, 0.5327], ["N", 0.5, 0.5, 0.5327], ["N", 0.6667, 0.8333, 0.5327], ["N", 0.5, 0.0, 0.5327], ["N", 0.6667, 0.3333, 0.5327], ["N", 0.8333, 0.6667, 0.5327], ["N", 0.8333, 0.1667, 0.5327], ["Ga", 0.0, 0.5, 0.4907], ["Ga", 0.1667, 0.8333, 0.4907], ["Ga", 0.0, 0.0, 0.4907], ["Ga", 0.1667, 0.3333, 0.4907], ["Ga", 0.3333, 0.6667, 0.4907], ["Ga", 0.3333, 0.1667, 0.4907], ["Ga", 0.5, 0.5, 0.4907], ["Ga", 0.6667, 0.8333, 0.4907], ["Ga", 0.5, 0.0, 0.4907], ["Ga", 0.6667, 0.3333, 0.4907], ["Ga", 0.8333, 0.6667, 0.4907], ["Ga", 0.8333, 0.1667, 0.4907], ["N", 0.1667, 0.6667, 0.4769], ["N", 0.3333, 1.0, 0.4769], ["N", 0.1667, 0.1667, 0.4769], ["N", 0.3333, 0.5, 0.4769], ["N", 0.5, 0.8333, 0.4769], ["N", 0.5, 0.3333, 0.4769], ["N", 0.6667, 0.6667, 0.4769], ["N", 0.8333, 1.0, 0.4769], ["N", 0.6667, 0.1667, 0.4769], ["N", 0.8333, 0.5, 0.4769], ["N", 0.0, 0.8333, 0.4769], ["N", 1.0, 0.3333, 0.4769], ["Ga", 0.1667, 0.6667, 0.4349], ["Ga", 0.3333, 1.0, 0.4349], ["Ga", 0.1667, 0.1667, 0.4349], ["Ga", 0.3333, 0.5, 0.4349], ["Ga", 0.5, 0.8333, 0.4349], ["Ga", 0.5, 0.3333, 0.4349], ["Ga", 0.6667, 0.6667, 0.4349], ["Ga", 0.8333, 1.0, 0.4349], ["Ga", 0.6667, 0.1667, 0.4349], ["Ga", 0.8333, 0.5, 0.4349], ["Ga", 0.0, 0.8333, 0.4349], ["Ga", 1.0, 0.3333, 0.4349], ["N", 0.0, 0.5, 0.4212], ["N", 0.1667, 0.8333, 0.4212], ["N", 0.0, 0.0, 0.4212], ["N", 0.1667, 0.3333, 0.4212], ["N", 0.3333, 0.6667, 0.4212], ["N", 0.3333, 0.1667, 0.4212], ["N", 0.5, 0.5, 0.4212], ["N", 0.6667, 0.8333, 0.4212], ["N", 0.5, 0.0, 0.4212], ["N", 0.6667, 0.3333, 0.4212], ["N", 0.8333, 0.6667, 0.4212], ["N", 0.8333, 0.1667, 0.4212], ["Ga", 0.0, 0.5, 0.3792], ["Ga", 0.1667, 0.8333, 0.3792], ["Ga", 0.0, 0.0, 0.3792], ["Ga", 0.1667, 0.3333, 0.3792], ["Ga", 0.3333, 0.6667, 0.3792], ["Ga", 0.3333, 0.1667, 0.3792], ["Ga", 0.5, 0.5, 0.3792], ["Ga", 0.6667, 0.8333, 0.3792], ["Ga", 0.5, 0.0, 0.3792], ["Ga", 0.6667, 0.3333, 0.3792], ["Ga", 0.8333, 0.6667, 0.3792], ["Ga", 0.8333, 0.1667, 0.3792], ["N", 0.1667, 0.6667, 0.3655], ["N", 0.3333, 1.0, 0.3655], ["N", 0.1667, 0.1667, 0.3655], ["N", 0.3333, 0.5, 0.3655], ["N", 0.5, 0.8333, 0.3655], ["N", 0.5, 0.3333, 0.3655], ["N", 0.6667, 0.6667, 0.3655], ["N", 0.8333, 1.0, 0.3655], ["N", 0.6667, 0.1667, 0.3655], ["N", 0.8333, 0.5, 0.3655], ["N", 0.0, 0.8333, 0.3655], ["N", 1.0, 0.3333, 0.3655], ["H", 0.3333, 1.0, 0.3436], ["H", 0.1667, 0.1667, 0.3436], ["H", 0.3333, 0.5, 0.3436], ["H", 0.5, 0.8333, 0.3436], ["H", 0.6667, 0.6667, 0.3436], ["H", 0.6667, 0.1667, 0.3436], ["H", 0.8333, 0.5, 0.3436], ["H", 0.0, 0.8333, 0.3436], ["H", 1.0, 0.3333, 0.3436], ["Ga", 0.0049, 0.4996, 0.9987], ["Ga", 0.1713, 0.8363, 0.0038], ["Ga", 0.0009, 0.0022, 0.9978], ["Ga", 0.1735, 0.3352, 0.9983], ["Ga", 0.3383, 0.665, 0.0038], ["Ga", 0.3341, 0.1666, 0.0006], ["Ga", 0.5059, 0.5012, 0.0004], ["Ga", 0.6722, 0.8366, 0.0005], ["Ga", 0.5022, 0.9962, 0.001], ["Ga", 0.6645, 0.3268, 0.9995], ["Ga", 0.8379, 0.6658, 0.9994], ["Ga", 0.8382, 0.1676, 0.998], ["N", 0.1682, 0.6653, 0.0144], ["N", 0.3363, 0.0025, 0.0152], ["N", 0.1673, 0.1666, 0.0131], ["N", 0.3368, 0.4968, 0.0148], ["N", 0.5051, 0.8326, 0.0153], ["N", 0.5023, 0.3315, 0.0143], ["N", 0.6754, 0.6704, 0.0136], ["N", 0.8391, 0.0044, 0.0138], ["N", 0.6718, 0.1662, 0.0132], ["N", 0.8351, 0.4967, 0.0122], ["N", 0.9998, 0.8345, 0.0131], ["N", 0.0055, 0.3353, 0.0125], ["Ga", 0.1661, 0.6656, 0.0562], ["Ga", 0.3344, 0.0013, 0.0564], ["Ga", 0.1663, 0.1666, 0.0551], ["Ga", 0.3333, 0.4982, 0.0561], ["Ga", 0.5014, 0.8339, 0.0565], ["Ga", 0.5002, 0.3329, 0.0557], ["Ga", 0.668, 0.6675, 0.0555], ["Ga", 0.8347, 0.0013, 0.0553], ["Ga", 0.6681, 0.167, 0.0552], ["Ga", 0.8334, 0.4993, 0.055], ["Ga", 0.9986, 0.834, 0.0555], ["Ga", 0.0008, 0.3333, 0.0548], ["N", 0.0, 0.5, 0.0695], ["N", 0.1667, 0.8333, 0.0695], ["N", 0.0, 0.0, 0.0695], ["N", 0.1667, 0.3333, 0.0695], ["N", 0.3333, 0.6667, 0.0695], ["N", 0.3333, 0.1667, 0.0695], ["N", 0.5, 0.5, 0.0695], ["N", 0.6667, 0.8333, 0.0695], ["N", 0.5, 0.0, 0.0695], ["N", 0.6667, 0.3333, 0.0695], ["N", 0.8333, 0.6667, 0.0695], ["N", 0.8333, 0.1667, 0.0695], ["Ga", 0.0, 0.5, 0.1115], ["Ga", 0.1667, 0.8333, 0.1115], ["Ga", 0.0, 0.0, 0.1115], ["Ga", 0.1667, 0.3333, 0.1115], ["Ga", 0.3333, 0.6667, 0.1115], ["Ga", 0.3333, 0.1667, 0.1115], ["Ga", 0.5, 0.5, 0.1115], ["Ga", 0.6667, 0.8333, 0.1115], ["Ga", 0.5, 0.0, 0.1115], ["Ga", 0.6667, 0.3333, 0.1115], ["Ga", 0.8333, 0.6667, 0.1115], ["Ga", 0.8333, 0.1667, 0.1115], ["N", 0.1667, 0.6667, 0.1252], ["N", 0.3333, 1.0, 0.1252], ["N", 0.1667, 0.1667, 0.1252], ["N", 0.3333, 0.5, 0.1252], ["N", 0.5, 0.8333, 0.1252], ["N", 0.5, 0.3333, 0.1252], ["N", 0.6667, 0.6667, 0.1252], ["N", 0.8333, 1.0, 0.1252], ["N", 0.6667, 0.1667, 0.1252], ["N", 0.8333, 0.5, 0.1252], ["N", 0.0, 0.8333, 0.1252], ["N", 1.0, 0.3333, 0.1252], ["Ga", 0.1667, 0.6667, 0.1672], ["Ga", 0.3333, 1.0, 0.1672], ["Ga", 0.1667, 0.1667, 0.1672], ["Ga", 0.3333, 0.5, 0.1672], ["Ga", 0.5, 0.8333, 0.1672], ["Ga", 0.5, 0.3333, 0.1672], ["Ga", 0.6667, 0.6667, 0.1672], ["Ga", 0.8333, 1.0, 0.1672], ["Ga", 0.6667, 0.1667, 0.1672], ["Ga", 0.8333, 0.5, 0.1672], ["Ga", 0.0, 0.8333, 0.1672], ["Ga", 1.0, 0.3333, 0.1672], ["N", 0.0, 0.5, 0.181], ["N", 0.1667, 0.8333, 0.181], ["N", 0.0, 0.0, 0.181], ["N", 0.1667, 0.3333, 0.181], ["N", 0.3333, 0.6667, 0.181], ["N", 0.3333, 0.1667, 0.181], ["N", 0.5, 0.5, 0.181], ["N", 0.6667, 0.8333, 0.181], ["N", 0.5, 0.0, 0.181], ["N", 0.6667, 0.3333, 0.181], ["N", 0.8333, 0.6667, 0.181], ["N", 0.8333, 0.1667, 0.181], ["Ga", 0.0, 0.5, 0.223], ["Ga", 0.1667, 0.8333, 0.223], ["Ga", 0.0, 0.0, 0.223], ["Ga", 0.1667, 0.3333, 0.223], ["Ga", 0.3333, 0.6667, 0.223], ["Ga", 0.3333, 0.1667, 0.223], ["Ga", 0.5, 0.5, 0.223], ["Ga", 0.6667, 0.8333, 0.223], ["Ga", 0.5, 0.0, 0.223], ["Ga", 0.6667, 0.3333, 0.223], ["Ga", 0.8333, 0.6667, 0.223], ["Ga", 0.8333, 0.1667, 0.223], ["N", 0.1667, 0.6667, 0.2367], ["N", 0.3333, 1.0, 0.2367], ["N", 0.1667, 0.1667, 0.2367], ["N", 0.3333, 0.5, 0.2367], ["N", 0.5, 0.8333, 0.2367], ["N", 0.5, 0.3333, 0.2367], ["N", 0.6667, 0.6667, 0.2367], ["N", 0.8333, 1.0, 0.2367], ["N", 0.6667, 0.1667, 0.2367], ["N", 0.8333, 0.5, 0.2367], ["N", 0.0, 0.8333, 0.2367], ["N", 1.0, 0.3333, 0.2367], ["H", 0.3333, 1.0, 0.2586], ["H", 0.1667, 0.1667, 0.2586], ["H", 0.3333, 0.5, 0.2586], ["H", 0.5, 0.8333, 0.2586], ["H", 0.6667, 0.6667, 0.2586], ["H", 0.6667, 0.1667, 0.2586], ["H", 0.8333, 0.5, 0.2586], ["H", 0.0, 0.8333, 0.2586], ["H", 1.0, 0.3333, 0.2586], ["Ta", 0.0347, 0.6828, 0.9399], ["N", 0.4525, 0.9629, 0.6427], ["O", 0.2737, 0.9977, 0.8629], ["N", 0.4542, 0.0966, 0.9053], ["O", 0.3552, 0.6602, 0.9646], ["N", 0.1295, 0.7864, 0.8174], ["Ta", 0.6599, 0.7099, 0.7689], ["Ga", 0.0151, 0.51, 0.6845], ["N", 0.1894, 0.3439, 0.9562], ["Ga", 0.6365, 0.133, 0.892], ["Ga", 0.7906, 0.3002, 0.6564], ["O", 0.6108, 0.6449, 0.8576], ["O", 0.2907, 0.5077, 0.8571], ["Ta", 0.6654, 0.6663, 0.6667], ["O", 0.3229, 0.1566, 0.9602], ["N", 0.16, 0.4689, 0.6927], ["N", 0.4251, 0.6159, 0.9094], ["Ga", 0.1315, 0.9505, 0.8364], ["Ga", 0.9624, 0.6915, 0.735], ["O", 0.8651, 0.1823, 0.9582], ["Ga", 0.6557, 0.4824, 0.9454], ["N", 0.6388, 0.3119, 0.6434], ["Ga", 0.4065, 0.8215, 0.945], ["Ta", 0.5816, 0.0868, 0.8152], ["Ga", 0.427, 0.9292, 0.7338], ["Ta", 0.2618, 0.5933, 0.8868], ["O", 0.8516, 0.6322, 0.9572], ["Ta", 0.0036, 0.804, 0.6698], ["O", 0.556, 0.4859, 0.8076], ["O", 0.7246, 0.0976, 0.7932], ["O", 0.6173, 0.0726, 0.7359], ["Ga", 0.9548, 0.356, 0.8738], ["N", 0.4099, 0.1477, 0.697], ["O", 0.0046, 0.0208, 0.9577], ["O", 0.2595, 0.7443, 0.9193], ["Ga", 0.2234, 0.0453, 0.7244], ["O", 0.1872, 0.3415, 0.6416], ["Ga", 0.1571, 0.4087, 0.8273], ["O", 0.6563, 0.8277, 0.6408], ["O", 0.8221, 0.1573, 0.6412], ["O", 0.389, 0.852, 0.697], ["O", 0.2689, 0.6058, 0.808], ["O", 0.3422, 0.6591, 0.6424], ["O", 0.255, 0.3394, 0.8033], ["O", 0.4842, 0.5685, 0.751], ["O", 0.7969, 0.3591, 0.7537], ["O", 0.7976, 0.3004, 0.894], ["Ta", 0.1047, 0.2898, 0.7228], ["Ta", 0.3071, 0.5007, 0.6685], ["Ga", 0.4721, 0.1355, 0.9448], ["O", 0.5362, 0.731, 0.7926], ["Ta", 0.6132, 0.6537, 0.8968], ["O", 0.3426, 0.3605, 0.6845], ["Ta", 0.1592, 0.1672, 0.6685], ["O", 0.0307, 0.6117, 0.7589], ["Ga", 0.1767, 0.178, 0.7795], ["O", 0.6657, 0.0035, 0.9124], ["O", 0.0986, 0.4441, 0.9063], ["O", 0.7839, 0.6687, 0.742], ["O", 0.0566, 0.5451, 0.8606], ["N", 0.1674, 0.4511, 0.7537], ["O", 0.8429, 0.3393, 0.6944], ["N", 0.9798, 0.1482, 0.6937], ["O", 0.6972, 0.8786, 0.9622], ["Ga", 0.3634, 0.1714, 0.8833], ["N", 0.4814, 0.9888, 0.9618], ["N", 0.9996, 0.6672, 0.6951], ["Ga", 0.9346, 0.8272, 0.8867], ["O", 0.9328, 0.2243, 0.748], ["N", 0.4177, 0.3048, 0.8554], ["O", 0.0309, 0.8869, 0.7367], ["O", 0.6691, 0.9773, 0.6841], ["Ga", 0.2876, 0.7616, 0.8271], ["O", 0.8764, 0.7026, 0.8565], ["Ta", 0.4941, 0.8485, 0.6672], ["N", 0.5235, 0.5166, 0.9609], ["Ta", 0.5058, 0.3261, 0.6698], ["N", 0.0278, 0.2646, 0.8519], ["N", 0.3083, 0.9802, 0.7498], ["O", 0.5309, 0.2194, 0.8068], ["Ta", 0.3513, 0.6057, 0.7696], ["N", 0.2257, 0.0794, 0.805], ["O", 0.4969, 0.6632, 0.6831], ["Ga", 0.2412, 0.9272, 0.7859], ["O", 0.6499, 0.5196, 0.6869], ["N", 0.1489, 0.9922, 0.6837], ["O", 0.9634, 0.4642, 0.6445], ["O", 0.321, 0.773, 0.8664], ["O", 0.6336, 0.3126, 0.9589], ["N", 0.1854, 0.1874, 0.7404], ["Ga", 0.7575, 0.0626, 0.756], ["N", 0.5455, 0.2565, 0.7044], ["Ga", 0.3418, 0.0286, 0.6623], ["Ta", 0.8057, 0.991, 0.9315], ["O", 0.5174, 0.5092, 0.6407], ["O", 0.4113, 0.9231, 0.8065], ["O", 0.004, 0.4311, 0.8066], ["O", 0.8051, 0.4975, 0.8213], ["Ta", 0.8485, 0.0225, 0.6674], ["O", 0.6518, 0.5141, 0.9069], ["O", 0.1249, 0.8175, 0.6399], ["O", 0.3745, 0.7587, 0.7515], ["Ga", 0.859, 0.8614, 0.7258], ["N", 0.8356, 0.8368, 0.685], ["O", 0.7934, 0.7434, 0.8005], ["O", 0.2166, 0.178, 0.903], ["O", 0.0197, 0.9843, 0.862], ["N", 0.0632, 0.7907, 0.9059], ["N", 0.3304, 0.1795, 0.6431], ["Ga", 0.1722, 0.1677, 0.9422], ["O", 0.9993, 0.034, 0.64], ["O", 0.9691, 0.1495, 0.9122], ["N", 0.7843, 0.8281, 0.9071], ["O", 0.1482, 0.8169, 0.9645], ["O", 0.8304, 0.6942, 0.6413], ["N", 0.745, 0.8914, 0.7503], ["Ga", 0.367, 0.5121, 0.9456], ["Ta", 0.4139, 0.3, 0.8174], ["Ga", 0.0671, 0.1615, 0.8777], ["O", 0.0192, 0.5043, 0.9571], ["Ga", 0.0217, 0.3337, 0.94], ["O", 0.6172, 0.0842, 0.8531], ["Ta", 0.7277, 0.6111, 0.8292], ["Ga", 0.2602, 0.879, 0.8921], ["Ta", 0.9836, 0.4262, 0.7666], ["Ga", 0.9926, 0.5937, 0.8285], ["Ga", 0.6952, 0.2604, 0.7231]]}, "definitions": "The barrier for holes is the channel's valence edge less the insulator's, and that for electrons is the insulator's conduction edge less the channel's. By our own rule, the glass's valence edge passes over one filled level for every 20 anions, which in oxides usually puts it 0.2 to 0.7 eV under the highest, and with nitrogen can put it further. Its conduction edge passes over up to as many empty levels that are spread over fewer than ten atoms.", "run_times": ["r²SCAN and HSE06 on the channel's crystal (4 atoms): 11 s on 16 vCPUs (Intel Xeon).", "melt, quench and vibrations of the glass with PET-MAD, 6 runs (114 atoms): 1,334 to 2,526 s each on 4 vCPUs (AMD EPYC, Intel Xeon).", "r²SCAN relaxation of the glass in the DFT code, 6 runs (114 atoms): 153 to 945 s each on 16 vCPUs (Intel Xeon).", "levels of the glass in the DFT code, once with HSE06 and twice with dielectric-dependent PBE0, 6 runs (114 atoms): 460 to 992 s each on 16 vCPUs (Intel Xeon).", "melt and quench of the insulator on the channel with PET-MAD, 10 runs (295 atoms): 1,318 to 2,660 s each on 16 vCPUs (AMD EPYC).", "r²SCAN relaxation of the stack in the DFT code, 10 runs (385 atoms): 457 to 805 s each on 16 vCPUs (Intel Xeon)."]}